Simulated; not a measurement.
{"material": "NiIn with Pd on 2 of 12 Ni sites and Pb on 2 of 12 In sites", "family": "alloyed compounds of solder joints and wire bonds", "design": {"compound": "NiIn", "pad_additive": "Pd", "pad_percent": 20, "solder_additive": "Pb", "solder_percent": 20}, "formula": "Ni5PdIn5Pb", "started_from": "a structure of the plain compound from a list of calculated crystals, which a learned potential may have relaxed", "space_group_of_that_start": "P6/mmm", "method": "r²SCAN, at 0 K, with the cell and atoms relaxed and without spin–orbit coupling", "check_against_measurements": {"summary": "For plain compounds the change of volume passed its check against diffraction, where differences between two missed by 1.6 percentage points (root mean square, 106 crystals), or 2.1 for those of Fe and Co (19). So did an additive's effect on it in alloys without Fe or Co, missing by 0.8 in 10 series. The heat was compared with calorimetry on 52 crystals, and on 11 additions, whose effects it missed by 3.7 kJ for each mole of atoms, against a bar of 2.5, and the energy above rivals is unchecked.", "properties": {"change of volume": {"bar": "missed, with an error in an additive's effect of 1.01 percentage points in alloys with Fe or Co, the only ones that missed, against a bar of 1 and 1.7 for predicting no change", "least_change_taken_as_resolved": "2.2 percentage points"}, "heat of reaction": {"bar": "missed, with an error in a change of 11 kJ for each mole of atoms, against a bar of 8 and 27 for predicting no change", "least_change_taken_as_resolved": "11.1 kJ/mol of atoms"}}}, "warnings": "The compound is in the lowest of the ordered structures that were tried, which isn't always the one that is known, and it may form only when hot or under pressure. Most measured compounds of Cu, Ni, Fe and Co give out more heat than is calculated, so a positive heat needn't mean that one doesn't form. The rivals are the elements and a list of binary compounds, calculated in the same way, with no solid solutions or ternary compounds. Phonons aren't tested.", "volume_change_on_forming_from_the_solid_elements_percent": -7.07, "heat_of_formation_kJ_per_mole_of_atoms": -21.89, "energy_above_its_rivals_kJ_per_mole_of_atoms": 1.91, "rivals_lowest_mixture_by_shares_of_the_atoms": {"Ni": 0.125, "Pb": 0.083, "NiIn": 0.583, "Pd2In3": 0.208}, "largest_move_of_an_atom_on_relaxing_angstrom": 0.1, "largest_strain_of_the_cells_shape_percent": 0.7, "passes_the_test_of_stability": true, "test_of_stability": "On relaxing, no atom moves by over 0.6 Å and the cell's shape strains by at most 12%. The crystal also lies at most 5 kJ for each mole of atoms above its rivals, or, if the compound without additives already lies above its own rivals, at most 5 kJ more than that.", "volume_cubic_angstrom_per_atom": 17.814, "density_g_per_cm3": 9.175, "structure_before_relaxing": {"cell_angstrom": [[4.3966, 0.0, 0.0], [0.0, 5.2965, 0.0], [0.0, 0.0, 9.1739]], "symbols": ["In", "In", "In", "Ni", "Ni", "Pd", "In", "In", "Pb", "Ni", "Ni", "Ni"], "fractional_positions": [[0.5, 0.5, 0.16667], [0.5, 0.0, 0.33333], [0.0, 0.0, 0.0], [0.0, 0.75, 0.25], [0.0, 0.25, 0.25], [0.0, 0.5, 0.0], [0.5, 0.0, 0.66667], [0.5, 0.5, 0.83333], [0.0, 0.5, 0.5], [0.0, 0.25, 0.75], [0.0, 0.75, 0.75], [0.0, 0.0, 0.5]]}, "structure_after_relaxing": {"cell_angstrom": [[4.3793, -0.0, 0.0], [0.0, 5.3366, 0.0], [0.0, 0.0, 9.147]], "symbols": ["In", "In", "In", "Ni", "Ni", "Pd", "In", "In", "Pb", "Ni", "Ni", "Ni"], "fractional_positions": [[0.5, 0.5, 0.17751], [0.5, -0.0, 0.33261], [0.0, -0.0, 0.0], [-0.0, 0.75719, 0.2542], [-0.0, 0.24281, 0.2542], [0.0, 0.5, 0.0], [0.5, -0.0, 0.66739], [0.5, 0.5, 0.82249], [0.0, 0.5, 0.5], [-0.0, 0.24281, 0.7458], [0.0, 0.75719, 0.7458], [0.0, -0.0, 0.5]]}, "additives_sites": "One ordered arrangement, the lowest that the learned potential PET-MAD found on relaxing candidates. It also gave the starting volume.", "run_times": ["search of arrangements with the learned potential PET-MAD (24 atoms): 70 s on 16 vCPUs (AMD EPYC).", "r²SCAN relaxation of the cell, 2 runs (12 atoms): 135 to 235 s each on 16 vCPUs (Intel Xeon).", "r²SCAN bands in the DFT code (12 atoms): 31 s on 16 vCPUs (Intel Xeon)."]}